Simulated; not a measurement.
{"formula": "TiNbAl", "space_group": "Pnma", "property": "orbital make-up of the electronic states", "method": {"name": "r²SCAN, with Löwdin's projections of the states", "program": "our DFT code", "known_error": "In our tests on 61 crystals, our DFT code and VASP agreed within 0.05 eV on a centre and 1 point on a share nine times in ten, but another choice of orbitals often changes a share by 10 to 60% of itself, and typically moves a centre by 0.1 eV, or by 0.3 for an early metal's d and 0.7 for a metal's p."}, "notes": ["Our DFT code projects the states on free atoms' orbitals, made orthogonal by Löwdin's method, and our own script averages over energy, so counts and shares are approximate.", "A shell's centre is the mean energy of the middle 80% of its filled states, over all its element's atoms, and its marks are the means around their 10% and 90% points. Its count includes its share of the bonds, so a formally empty shell has one too.", "Energies are from the Fermi level, and states are counted down to −17 eV. A shell may have gaps between its marks, so its centre is a mean and needn't be a level. Weight in a distant band can pull a mark far out, and the centre too.", "Densities of states are of both spins, and are converged to about 5%, except beside narrow peaks and in dips. Those at the Fermi level are averaged over about 0.1 eV, so beside a steep edge they take in its tail.", "The rest of the states lies in shells that aren't named, such as most elements' outer s, or in no orbital, as between the atoms. Most metals' empty p shells aren't projected on, so their neighbours' counts and shares take in part of that weight."], "caution": "The crystal's structure or ground state is in some doubt; see the notes after the results.", "structure": {"cell": {"a": 5.362, "b": 4.483, "c": 8.44}, "sites": [["Ti", "4c", 0.1145, 0.25, 0.188], ["Nb", "4c", 0.1513, 0.25, 0.5258], ["Al", "4c", 0.1762, 0.25, 0.8517]], "relaxed_in": "r²SCAN", "starting_structure": "a calculated one from the Open Quantum Materials Database"}, "values": {"filled_shells": {"Ti 3d": {"electrons_per_atom": 2.8, "centre_eV": -1.28, "lower_mark_eV": -3.4, "upper_mark_eV": -0.3}, "Nb 4d": {"electrons_per_atom": 4.4, "centre_eV": -1.65, "lower_mark_eV": -4.0, "upper_mark_eV": -0.5}, "Al 3p": {"electrons_per_atom": 2.3, "centre_eV": -2.34, "lower_mark_eV": -4.9, "upper_mark_eV": -0.5}}, "states_at_the_fermi_level_per_eV_per_atom": 0.76, "mean_states_per_eV_per_atom_in_ranges_from_the_fermi_level": {"−1.5 to 0 eV": 1.21, "−0.3 to 0 eV": 0.84, "0 to 0.3 eV": 0.65, "0 to 1.5 eV": 0.71}, "shares_at_the_fermi_level_percent": {"Ti 3d": 45, "Nb 4d": 33, "Al 3p": 14, "the rest": 8}, "states_at_the_fermi_level_per_eV_per_atom_of_its_element": {"Ti 3d": 1.03, "Nb 4d": 0.76, "Al 3p": 0.32}}, "ground_state": {"method": "r²SCAN", "program": "our DFT code", "energy_above_hull_meV_per_atom": 64, "magnetic_order": "none"}, "notes_on_the_results": {"notes": ["Within 1.5 eV of the Fermi level the density of states, per eV and atom and averaged over about 0.1 eV, is highest (1.58) at −0.80 eV. It stays above half of that from −1.63 to −0.38 eV, which reaches beyond those 1.5 eV. Within 1.5 eV of the Fermi level it is lowest (0.35) at +0.60 eV.", "The remaining notes are on the crystal's structure and ground state.", "The crystal lies 64 meV per atom above another structure of this formula, one built by analogy with a form of TiNbGa, in space group P6_3/mmc."]}, "run_times": {"this_property": ["Our DFT code, r²SCAN single point with density of states (12 atoms, 280 k-points, 1,440-point k-mesh for the density of states): 30 s on 16 vCPUs (AMD EPYC)."]}}